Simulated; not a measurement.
{"formula": "Rh5AgGa4", "space_group": "P4/mmm", "property": "plasma frequency and Fermi velocity", "method": {"name": "r²SCAN", "program": "The DFT code and BoltzTraP2 26.3.1", "known_error": "In our tests on 28 metals, its plasma frequencies missed the measured ones by 13% in the median and were mostly too high, most of all in the magnets Fe and FeSn, at 1.7 and 2.6 times the measured."}, "notes": ["BoltzTraP2 interpolated the bands from 366 irreducible k-points. The sums over the Fermi surface are at 300 K, without spin–orbit coupling. The plasma frequency is Drude's, unscreened. All electrons are taken to have one mean free path λ, which isn't calculated. Correlations that make electrons heavier are left out."], "values": {"plasma_frequency_eV": 4.28, "rms_fermi_velocity_1e5_m_per_s": 5.75, "resistivity_times_mean_free_path_1e-16_ohm_m2": 18.1, "lowest_plasma_frequency_eV": 3.2, "highest_plasma_frequency_eV": 4.72, "resistivity_times_mean_free_path_along_best_axis_1e-16_ohm_m2": 14.9, "resistivity_times_mean_free_path_along_worst_axis_1e-16_ohm_m2": 31.0}, "structure": {"cell": {"a": 2.996, "c": 15.552}, "sites": [["Rh", "1a", 0, 0, 0], ["Rh", "2g", 0, 0, 0.1906], ["Rh", "2g", 0, 0, 0.3792], ["Ag", "1d", 0.5, 0.5, 0.5], ["Ga", "2h", 0.5, 0.5, 0.0978], ["Ga", "2h", 0.5, 0.5, 0.2943]], "relaxed_in": "r²SCAN", "starting_structure": "a calculated one from the Alexandria database"}, "ground_state": {"method": "r²SCAN", "program": "dft", "energy_above_hull_meV_per_atom": 2, "magnetic_order": "none"}, "notes_on_the_results": {"notes": ["The plasma frequency is 4.72 eV in the ab plane and 3.20 along c, with a root mean square of 4.28. On their own k-mesh, these sums have 0.30 states per eV and atom at the Fermi level.", "The resistivity times λ is 14.9 × 10⁻¹⁶ Ω m² in the ab plane and 31.0 along c, with a harmonic mean of 18.1."]}, "run_times": {"this_property": ["r²SCAN single point with band energies (10 atoms, 324 k-points, bands at 63 k-points): 16 s on 4 vCPUs (AMD EPYC).", "r²SCAN single point with band energies, 4 runs (10 atoms, 324 k-points): from 10 s (bands at 366 k-points) to 14 s (bands at 320 k-points) on 16 vCPUs (AMD EPYC), summing to 48 s.", "BoltzTraP2, band interpolation and Boltzmann transport, 3 runs (10 atoms): from 11 s (12 bands, 156 irreducible k-points) to 18 s (14 bands, 366 irreducible k-points) on 4 vCPUs (Intel Xeon), summing to 44 s.", "Together these used 17 vCPU-minutes."]}}